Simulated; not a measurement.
{"formula": "Pb3(PO4)2", "space_group": "C2/c", "property": "one free layer's structure and bands, and the energy to peel it off the crystal", "method": {"name": "r²SCAN+rVV10, with HSE06 for the gap that is marked so", "program": "dft", "known_error": "In our tests its exfoliation energies lay within the wide scatter of measurements for three crystals and 35% under the one measurement for a fourth, the gaps of 11 monolayers were on average a fifth narrower than tunnelling spectra give on a substrate (which itself narrows them), and the ionisation energies of three dichalcogenides were within 0.15 eV of the usual values on a substrate, so that with the narrow gaps their affinities came out 0.4 to 0.6 eV too large, while wide-gap BN's ionisation energy was 1.5 eV too small. Those tests were all without HSE06."}, "notes": ["Energies are for each Å² that the layer has in the crystal.", "X lies along the layer's a, and Y along its b.", "The layer's other figures leave out spin–orbit coupling.", "The layer was relaxed with about 14 Å of vacuum between its images, keeping its symmetry, and wasn't tested for distortions or unstable vibrations. Its cell is converged to about 0.3% by its stress, with any steps made between relaxations in fixed cells.", "The space group and the ground state are the bulk crystal's, as are the sizes of the errors in the later notes, though their warnings about the method hold for the layer too.", "The remaining notes are on the crystal's structure and ground state.", "The gap in r²SCAN+rVV10 is typically 20 to 30% too narrow, by our tests.", "With spin–orbit coupling a gap in r²SCAN+rVV10 is usually too narrow, so it needn't be nearer the real one than the gap without."], "caution": "Some of these results are doubtful; see the notes after them.", "values": {"exfoliation_energy_meV_per_Å2": 42.9, "exfoliation_energy_meV_per_atom": 88, "exfoliation_energy_without_relaxing_the_layer_meV_per_Å2": 51.9, "layer_band_gap_eV": 4.09, "layer_gap_is_direct": false, "layer_least_direct_gap_eV": 4.33, "layer_valence_top_at": "a point 0.8 of the way from Γ to X", "layer_conduction_bottom_at": "Γ", "layer_band_gap_hse06_eV": 4.83, "layer_band_gap_with_spin_orbit_eV": 3.75, "layer_ionisation_energy_eV": 5.55, "layer_electron_affinity_eV": 1.46, "layer_magnetic_order": "none", "layer_thickness_between_outermost_nuclei_Å": 4.73, "layer_strain_when_freed_percent": {"least": 1.2, "greatest": 2.8}, "layer_spacing_in_the_crystal_Å": 6.71, "shortest_contact_between_layers_Å": 2.73}, "structure": {"free_layer": {"layer_group_in_its_standard_setting": "p2/b11", "cell": {"a": 5.849, "b": 9.45, "gamma": 90.0}, "columns": ["element", "x", "y", "height_Å"], "atoms": [["Pb", 0.315, 0.6119, -2.365], ["Pb", 0.685, 0.1119, -2.365], ["Pb", 0.1935, 0.25, 0.0], ["Pb", 0.8065, 0.75, 0.0], ["Pb", 0.315, 0.8881, 2.365], ["Pb", 0.685, 0.3881, 2.365], ["P", 0.2605, 0.9149, -1.281], ["P", 0.7395, 0.4149, -1.281], ["P", 0.2605, 0.5851, 1.281], ["P", 0.7395, 0.0851, 1.281], ["O", 0.0591, 0.8386, -1.942], ["O", 0.9409, 0.3386, -1.942], ["O", 0.298, 0.0657, -1.825], ["O", 0.702, 0.5657, -1.825], ["O", 0.4783, 0.8259, -1.591], ["O", 0.5217, 0.3259, -1.591], ["O", 0.2183, 0.5738, -0.245], ["O", 0.7817, 0.0738, -0.245], ["O", 0.2183, 0.9262, 0.245], ["O", 0.7817, 0.4262, 0.245], ["O", 0.4783, 0.6741, 1.591], ["O", 0.5217, 0.1741, 1.591], ["O", 0.298, 0.4343, 1.825], ["O", 0.702, 0.9343, 1.825], ["O", 0.0591, 0.6614, 1.942], ["O", 0.9409, 0.1614, 1.942]], "relaxed_in": "r²SCAN+rVV10"}, "bulk_crystal": {"cell": {"a": 13.748, "b": 5.689, "c": 9.337, "beta": 102.5}, "sites": [["Pb", "4e", 0, 0.2124, 0.25], ["Pb", "8f", 0.1839, 0.3089, 0.6498], ["P", "8f", 0.103, 0.2486, 0.9473], ["O", "8f", 0.011, 0.2288, 0.5814], ["O", "8f", 0.1351, 0.4699, 0.8713], ["O", "8f", 0.1447, 0.2767, 0.1148], ["O", "8f", 0.1465, 0.0289, 0.8876]], "relaxed_in": "r²SCAN+rVV10", "starting_structure": "a measured one from the Crystallography Open Database"}}, "ground_state": {"method": "r²SCAN+rVV10", "program": "dft", "energy_above_hull_meV_per_atom": 0, "magnetic_order": "none"}, "notes_on_the_results": {"notes": ["Where the edges lie is less sure than the gap, since other valleys may come close.", "In HSE06, by the DFT code, at the same positions and without spin–orbit coupling, the layer's gap is 4.83 eV, indirect by 0.25 eV. The crystal's gap in HSE06 is 4.83 eV.", "In the DFT code's r²SCAN+rVV10, the layer's gap is 3.75 eV with spin–orbit coupling and 4.09 eV without.", "The lowest empty level lies so near the vacuum's that it may be a diffuse state, which spreads out from the layer's faces. Its depth, and so the gap and the affinity, can depend much on the functional.", "The shortest contact between the crystal's layers is Pb–O, which may be partly a chemical bond, unlike those in the van der Waals crystals of our tests.", "The longer bonds between the layers would make the crystal count as three-dimensional if all were about 0.1 Å shorter, so calling it layered says little about how firmly the layers hold."]}, "run_times": {"this_property": ["r²SCAN+rVV10 single point, 13 runs (26 atoms): from 8 s to 11 s (both of those: 48 k-points) on 16 vCPUs (AMD EPYC), summing to 1.9 min.", "r²SCAN+rVV10 single point (26 atoms, 8 k-points, cell with vacuum): 22 s on 4 vCPUs (AMD EPYC).", "r²SCAN+rVV10 relaxation in a fixed cell, 5 runs (26 atoms, 12 k-points, cell with vacuum): from 15 s (7 steps) to 19 s (6 steps) on 16 vCPUs (AMD EPYC), summing to 89 s.", "r²SCAN+rVV10 single point with band energies, 4 runs (26 atoms, cell with vacuum): from 26 s (8 k-points, bands at 45 k-points) to 35 s (12 k-points, bands at 52 k-points) on 16 vCPUs (AMD EPYC), summing to 2.0 min.", "HSE06 single point with band energies (26 atoms, 6 k-points, bands at 4 k-points, cell with vacuum): 34 s on 32 vCPUs (AMD EPYC).", "HSE06 single point with band energies (26 atoms, 16 k-points, bands at 8 k-points): 23 s on 16 vCPUs (AMD EPYC).", "r²SCAN+rVV10+SOC single point with band energies, 2 runs (26 atoms, 8 k-points, cell with vacuum): 31 s (with a search for the band edges over many further k-points) and 39 s (bands at 16 k-points) on 16 vCPUs (AMD EPYC).", "Together these used 2.2 vCPU-hours."]}}